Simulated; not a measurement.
{"formula": "Ag3As2Se4", "space_group": "C2/c", "property": "Bader charges", "method": {"name": "r²SCAN, with Bader's analysis of the density", "program": "our DFT code", "known_error": "In our tests on over 100 crystals, our DFT code's and VASP's mean charges of an element differed by 0.01 e in the median, and by about 0.3 e at most, in perchlorates, where our DFT code's match a calculation with all the electrons."}, "notes": ["Sites are numbered by element in the order of the structure's list, and are given only where an element's atoms differ by 0.05 e or more.", "A Bader charge is not an oxidation state: in a salt it's usually smaller, and in an alloy it also counts how the atoms share the space.", "Our own script averages the atoms' charges, and gives any maximum of the density on a bond between two like atoms of a non-metal or metalloid to those atoms.", "Electrons between the atoms, as in an electride, count as an atom's unless the density has a maximum there."], "structure": {"cell": {"a": 12.134, "b": 12.249, "c": 5.642, "beta": 96.13}, "sites": [["Ag", "4e", 0, 0.0357, 0.25], ["Ag", "8f", 0.1296, 0.3772, 0.0299], ["As", "8f", 0.1538, 0.2047, 0.4854], ["Se", "8f", 0.0861, 0.3854, 0.5249], ["Se", "8f", 0.1547, 0.1289, 0.8802]], "relaxed_in": "r²SCAN", "starting_structure": "a calculated one from the Alexandria database"}, "values": {"mean_charges_e": {"Ag": 0.37, "As": 0.35, "Se": -0.46}, "charges_of_unlike_sites_e": {"Ag1": 0.34, "Ag2": 0.39, "Se1": -0.42, "Se2": -0.5}, "mean_basin_volumes_Å3": {"Ag": 19.8, "As": 21.3, "Se": 26.6}}, "ground_state": {"method": "r²SCAN", "program": "our DFT code", "energy_above_hull_meV_per_atom": 99, "magnetic_order": "none"}, "run_times": {"this_property": ["Our DFT code, r²SCAN single point with Bader charges (18 atoms, 216 k-points): 49 s on 16 vCPUs (Intel Xeon)."]}}